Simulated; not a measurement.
{"series": "Core levels after a step on several surfaces: first TiBr₄ binds at X–H and loses Br as HBr; and in this step the grafted group loses Br as HBr to another X–H", "what_changes": "the surface", "about": "These values are gathered from the members' own records, and the series may have further members that aren't given here. A pair of members is compared in the methods that have both. The methods disagree on it if two put it in opposite orders, each by more than any stated margin, and it's otherwise too close to tell if one is within that margin. Signs are counted likewise. A percentage is null where the mean size is within the margin. Agreement between methods doesn't show that they're right.", "quantities": [{"quantity": "Ti 2p3/2 binding energy from the clean face's vacuum level, in eV", "methods_and_checks": ["Plane-wave PAW DFT in VASP 6.6.1, as the difference of total energies with and without a core hole, corrected on a surface for the hole's periodic images. Each functional takes the same structure, which r²SCAN+rVV10 in our DFT code relaxed, mostly from a learned potential's proposal. Each element's binding energies are tied to one measured line, so the functionals' agreement on their size shows little, and it's their changes between members that test them. The runs have a frozen core, and on our test molecules r²SCAN's 2p shifts of Al, Si, P and S were on average 6 to 7% larger than all-electron PySCF's, by up to 0.6 eV, and some metals' were off by as large a share or more. A small shift whose initial- and final-state parts nearly cancel can be off by a larger one. A member with unlike atoms of an element gives the sort that its note names. Unless the quantity names an element, that atom can be of another element from one member to the next, as the one that binds comes first. Outside metals each face has its own zero, its vacuum level, so a change of binding energy between faces includes that of their potentials, and spectra wouldn't show it as it stands. Members can differ in their site and coverage, and their own records have the known errors."], "members": [{"member": "amorphous SiO₂ with 4.1 OH per nm²", "note": "2p3/2 of Ti in Br2Ti, bonded to 2 Br, and to 2 O of the surface; its sort is unchecked against measurements", "r²SCAN": 463.75, "HSE06": 463.83, "PBEsol": 463.31}, {"member": "hydroxylated anatase TiO₂(001), with 4.7 terminal OH per nm²", "note": "2p3/2 of Ti in Br2Ti, bonded to 2 Br, and to 2 O of the surface; its sort is unchecked against measurements", "r²SCAN": 462.89, "HSE06": 462.98, "PBEsol": 462.49}], "agreement": {"margin": 0.1, "all methods": {"on_each_member's_sign": {"agree": 2, "disagree": 0}, "on_each_pair's_order": {"agree": 1, "disagree": 0}}, "HSE06 against r²SCAN": {"on_each_member's_sign": {"agree": 2, "disagree": 0}, "on_each_pair's_order": {"agree": 1, "disagree": 0}, "mean_difference": 0.085, "mean_absolute_difference_as_percent_of_the_mean_size": 0.0, "mean_absolute_difference_in_changes_between_members_as_percent_of_their_mean_size": 1.2}, "PBEsol against r²SCAN": {"on_each_member's_sign": {"agree": 2, "disagree": 0}, "on_each_pair's_order": {"agree": 1, "disagree": 0}, "mean_difference": -0.42, "mean_absolute_difference_as_percent_of_the_mean_size": 0.1, "mean_absolute_difference_in_changes_between_members_as_percent_of_their_mean_size": 4.7}}}, {"quantity": "Br 3d5/2 binding energy from the clean face's vacuum level, in eV", "methods_and_checks": ["Plane-wave PAW DFT in VASP 6.6.1, as the difference of total energies with and without a core hole, corrected on a surface for the hole's periodic images. Each functional takes the same structure, which r²SCAN+rVV10 in our DFT code relaxed, mostly from a learned potential's proposal. Each element's binding energies are tied to one measured line, so the functionals' agreement on their size shows little, and it's their changes between members that test them. The runs have a frozen core, and on our test molecules r²SCAN's 2p shifts of Al, Si, P and S were on average 6 to 7% larger than all-electron PySCF's, by up to 0.6 eV, and some metals' were off by as large a share or more. A small shift whose initial- and final-state parts nearly cancel can be off by a larger one. A member with unlike atoms of an element gives the sort that its note names. Unless the quantity names an element, that atom can be of another element from one member to the next, as the one that binds comes first. Outside metals each face has its own zero, its vacuum level, so a change of binding energy between faces includes that of their potentials, and spectra wouldn't show it as it stands. Members can differ in their site and coverage, and their own records have the known errors."], "members": [{"member": "amorphous SiO₂ with 4.1 OH per nm²", "note": "3d5/2 of Br in Br2Ti, bonded to Ti; its sort is unchecked against measurements", "r²SCAN": 75.18, "HSE06": 75.25, "PBEsol": 75.16}, {"member": "hydroxylated anatase TiO₂(001), with 4.7 terminal OH per nm²", "note": "3d5/2 of Br in Br2Ti, bonded to Ti; its sort is unchecked against measurements", "r²SCAN": 74.68, "HSE06": 74.76, "PBEsol": 74.7}], "agreement": {"margin": 0.1, "all methods": {"on_each_member's_sign": {"agree": 2, "disagree": 0}, "on_each_pair's_order": {"agree": 1, "disagree": 0}}, "HSE06 against r²SCAN": {"on_each_member's_sign": {"agree": 2, "disagree": 0}, "on_each_pair's_order": {"agree": 1, "disagree": 0}, "mean_difference": 0.075, "mean_absolute_difference_as_percent_of_the_mean_size": 0.1, "mean_absolute_difference_in_changes_between_members_as_percent_of_their_mean_size": 2.0}, "PBEsol against r²SCAN": {"on_each_member's_sign": {"agree": 2, "disagree": 0}, "on_each_pair's_order": {"agree": 1, "disagree": 0}, "mean_difference": 0.0, "mean_absolute_difference_as_percent_of_the_mean_size": 0.0, "mean_absolute_difference_in_changes_between_members_as_percent_of_their_mean_size": 8.0}}}, {"quantity": "shift from the substrate's own line, of a surface atom that the species has changed, in eV", "methods_and_checks": ["Plane-wave PAW DFT in VASP 6.6.1, as the difference of total energies with and without a core hole, corrected on a surface for the hole's periodic images. Each functional takes the same structure, which r²SCAN+rVV10 in our DFT code relaxed, mostly from a learned potential's proposal. Each element's binding energies are tied to one measured line, so the functionals' agreement on their size shows little, and it's their changes between members that test them. The runs have a frozen core, and on our test molecules r²SCAN's 2p shifts of Al, Si, P and S were on average 6 to 7% larger than all-electron PySCF's, by up to 0.6 eV, and some metals' were off by as large a share or more. A small shift whose initial- and final-state parts nearly cancel can be off by a larger one. A member with unlike atoms of an element gives the sort that its note names. Unless the quantity names an element, that atom can be of another element from one member to the next, as the one that binds comes first. Outside metals each face has its own zero, its vacuum level, so a change of binding energy between faces includes that of their potentials, and spectra wouldn't show it as it stands. Members can differ in their site and coverage, and their own records have the known errors."], "members": [{"member": "amorphous SiO₂ with 4.1 OH per nm²", "note": "1s of surface O bonded to Si, and to Ti of the species; its sort is unchecked against measurements", "r²SCAN": -0.85, "HSE06": -0.81, "PBEsol": -0.81}, {"member": "hydroxylated anatase TiO₂(001), with 4.7 terminal OH per nm²", "note": "1s of surface O bonded to Ti, and to Ti of the species; its sort is unchecked against measurements", "r²SCAN": 0.37, "HSE06": 0.3, "PBEsol": 0.37}], "agreement": {"margin": 0.1, "all methods": {"on_each_member's_sign": {"agree": 2, "disagree": 0}, "on_each_pair's_order": {"agree": 1, "disagree": 0}}, "HSE06 against r²SCAN": {"on_each_member's_sign": {"agree": 2, "disagree": 0}, "on_each_pair's_order": {"agree": 1, "disagree": 0}, "mean_difference": -0.015, "mean_absolute_difference_as_percent_of_the_mean_size": 9.0, "mean_absolute_difference_in_changes_between_members_as_percent_of_their_mean_size": 9.0}, "PBEsol against r²SCAN": {"on_each_member's_sign": {"agree": 2, "disagree": 0}, "on_each_pair's_order": {"agree": 1, "disagree": 0}, "mean_difference": 0.02, "mean_absolute_difference_as_percent_of_the_mean_size": 3.3, "mean_absolute_difference_in_changes_between_members_as_percent_of_their_mean_size": 3.3}}}]}